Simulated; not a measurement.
{"formula": "MgZr(SO4)3", "space_group": "R3c", "property": "band gap", "method": {"name": "HSE06, without phonons or spin–orbit coupling, but for the values that name the coupling", "program": "dft"}, "notes": ["Coordinates of k are in the reciprocal axes of the conventional cell."], "values": {"band_gap_eV": 5.96, "gap_type": "direct", "valence_top_at": "Γ", "conduction_bottom_at": "Γ", "least_direct_gap_eV": 5.96, "band_gap_with_spin_orbit_eV": 5.95}, "structure": {"cell": {"a": 8.748, "c": 22.494}, "sites": [["Mg", "6a", 0, 0, -0.001], ["Zr", "6a", 0, 0, 0.2116], ["S", "18b", 0.0112, 0.2922, 0.1026], ["O", "18b", 0.0264, 0.2077, 0.7625], ["O", "18b", 0.0325, 0.2071, 0.0507], ["O", "18b", 0.1548, 0.4639, 0.8232], ["O", "18b", 0.1613, 0.4651, 0.1124]], "relaxed_in": "r²SCAN", "starting_structure": "a calculated one from the Materials Project"}, "ground_state": {"method": "r²SCAN", "program": "dft", "energy_above_hull_meV_per_atom": 0, "band_gap_eV": 4.77, "magnetic_order": "none"}, "notes_on_the_results": {"notes": ["The conduction bands are as low at the zone-boundary point k = (0, 0.5, 1), to within 0.01 eV.", "The gap with spin–orbit coupling is HSE06's, less the 0.01 eV that the coupling takes from the gap in r²SCAN on this structure."], "on_the_method": {"known_error": "In our tests on crystals other than halides to which it gave 4 to 6 eV, HSE06 missed 14 measured band gaps by 0.4 eV on average, nearly always too narrow, and 28 edges of absorption by as much, either way."}}, "run_times": {"this_property": ["HSE06 single point with band energies (34 atoms, 16 k-points, bands at 2 k-points): 50 s on 16 vCPUs (AMD EPYC).", "r²SCAN+SOC single point with band energies (34 atoms, 25 k-points, with a search for the band edges over many further k-points): 96 s on 16 vCPUs (AMD EPYC).", "Together these used 39 vCPU-minutes.", "Of these, the runs added for a study of the band edges with spin–orbit coupling (methods run: r²SCAN+SOC) used 26 vCPU-minutes.", "A calculation may also rest on runs that weren't added for it."]}}